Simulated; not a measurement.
{"material": "amorphous Hf₇₄La₂₆ oxynitride with 27% N", "nominal_atomic_percent": {"Hf": 27.95, "La": 9.82, "N": 16.8, "O": 45.43}, "how_its_cells_were_made": "The learned potential PET-MAD-S 1.6 cooled 6 melts of about 99 atoms (starting temperature 4500 K) at 98 to 99 K/ps, with its pressure corrected to DFT's, to 45% of their starting temperature, and then to 300 K in a few ps. VASP, in r²SCAN+rVV10 without spin, then relaxed each glass's atoms and volume at 0 K. Springs kept the hot anions from pairing. So fast a quench leaves more disorder than a real glass has, and the composition may really crystallise or unmix.", "cell": "Number 1 of 6. One cell's values scatter about the glass's.", "atoms_in_the_cell": {"Hf": 27, "La": 10, "N": 16, "O": 45}, "structure": {"method": "A learned potential's quench, last relaxed in r²SCAN+rVV10 by our DFT code.", "cubic_cell_side_angstrom": 11.089, "positions_angstrom": {"Hf": [[3.03, 0.7, 10.75], [7.07, 5.43, 5.23], [4.84, 2.67, 5.97], [3.78, 5.49, 3.9], [3.3, 8.49, 1.9], [8.63, 0.4, 2.31], [6.64, 6.45, 1.65], [0.77, 3.91, 10.3], [7.62, 2.27, 7.69], [9.32, 3.03, 5.08], [6.38, 3.31, 2.95], [10.3, 10.9, 6.33], [1.8, 2.36, 5.16], [0.5, 10.2, 3.05], [1.69, 1.61, 8.14], [0.61, 5.02, 4.16], [6.77, 1.79, 10.98], [0.8, 2.32, 2.05], [1.04, 6.6, 1.03], [3.51, 4.22, 8.57], [9.21, 3.93, 1.84], [7.24, 0.18, 5.21], [3.82, 3.94, 1.04], [4.42, 6.89, 10.16], [0.98, 7.86, 5.9], [5.82, 8.67, 3.75], [9.18, 7.02, 10.77]], "La": [[5.27, 10.9, 8.2], [8.62, 8.21, 7.58], [1.21, 8.94, 9.23], [6.65, 9.26, 11.03], [9.93, 0.75, 10.06], [10.59, 5.14, 7.51], [4.53, 7.83, 6.76], [9.38, 7.69, 3.46], [6.81, 5.19, 8.87], [4.06, 0.67, 2.98]], "N": [[0.25, 9.51, 4.96], [6.21, 1.27, 6.63], [4.31, 4.77, 10.43], [2.39, 3.85, 3.75], [8.09, 4.29, 3.67], [6.37, 6.8, 10.64], [7.16, 7.08, 3.75], [5.32, 8.13, 1.72], [10.66, 3.34, 3.22], [5.16, 4.97, 2.25], [7.87, 2.42, 1.62], [5.36, 4.39, 4.93], [9.04, 1.42, 6.57], [0.12, 3.72, 5.71], [8.19, 4.1, 6.56], [2.84, 2.88, 6.99]], "O": [[10.61, 2.85, 0.47], [6.83, 6.73, 6.85], [10.99, 7.61, 7.6], [3.81, 9.55, 3.52], [8.91, 6.19, 8.9], [10.68, 0.66, 1.72], [3.1, 10.31, 0.98], [1.47, 0.94, 3.51], [5.08, 0.57, 10.51], [5.88, 9.68, 5.68], [4.61, 7.22, 4.6], [5.94, 1.76, 4.1], [8.52, 8.73, 9.75], [5.28, 2.46, 1.27], [3.06, 0.21, 8.67], [1.75, 4.44, 0.92], [10.98, 7.97, 11.0], [1.17, 8.54, 2.21], [7.63, 3.1, 9.72], [2.56, 2.67, 9.8], [10.53, 6.47, 5.27], [2.09, 6.32, 5.08], [4.96, 8.69, 9.12], [8.6, 9.84, 5.81], [8.23, 7.93, 1.28], [3.57, 1.35, 5.07], [1.09, 0.24, 10.16], [2.65, 7.6, 10.99], [10.46, 10.31, 8.18], [7.95, 0.15, 0.41], [10.81, 5.53, 10.78], [2.35, 8.56, 7.18], [0.91, 0.95, 6.41], [1.59, 4.99, 8.76], [7.35, 0.68, 9.08], [4.25, 6.11, 8.26], [2.77, 6.48, 2.31], [2.74, 1.98, 1.25], [11.08, 2.6, 8.86], [6.93, 10.44, 3.2], [8.76, 1.22, 4.11], [5.35, 3.46, 7.88], [10.84, 6.0, 2.47], [8.31, 5.42, 0.85], [9.66, 9.82, 2.8]]}}, "density": {"method": "The volume that VASP's r²SCAN+rVV10 gave after the learned potential's quench.", "known_error": "It was 4% from the measured density (root mean square) in 45 oxide glasses and dense films.", "g_per_cm3": 8.71}, "thermal_conductivity": {"method": "Calculated by the harmonic theory of Allen and Feldman, in r²SCAN+rVV10 without spin, by our plane-wave PAW DFT code. That relaxed the cell's atoms again at its volume, to 0.003 eV/Å, and found its force constants by perturbation theory, at 500 eV and Γ. They were interpolated to 4×4×4 wavevectors, with the long-ranged forces of the Born charges. A mode's diffusivity sums its couplings to the others by the heat flux, and we gave that sum's delta function a Gaussian's standard deviation of 1 meV, which is four spacings of the lower half of the modes. The modes have Bose–Einstein statistics, and the structure is frozen at every temperature. Anharmonicity, the long free paths of sound waves, any electrons' heat and a film's interfaces are left out.", "known_error": "It usually reads low, and it failed its check on films. For about 55 bulk oxide glasses at room temperature, it gave a median 0.8 of the measured value, and 0.65 to 1.1 for eight in ten. About a quarter of those were measured as diffusivities, which we multiplied by our own heat capacities. For 19 oxide and nitride films the median was 0.8 too, but that range was 0.5 to 1.6, and it predicted the changes between one laboratory's films no better than assuming none. In–Zn and In–Ga–Zn oxides read 0.45 to 0.75, and no oxide of Hf or Zr could be checked. Other temperatures are nearly unchecked, and the cold values can be much lower still, as Si₃N₄'s was at 100 K.", "at_300_k_w_per_m_k": 0.764, "along_x_y_and_z_at_300_k_w_per_m_k": [0.77, 0.761, 0.761], "by_temperature_w_per_m_k": {"100 K": 0.401, "150 K": 0.538, "200 K": 0.64, "250 K": 0.713, "300 K": 0.764, "400 K": 0.827, "500 K": 0.862, "600 K": 0.883}}, "dielectric_response": {"method": "Perturbation theory in r²SCAN+rVV10 by our DFT code, on a shifted 2×2×2 mesh, with the ions' part from the harmonic modes at Γ. One soft mode can dominate that part in a cell.", "known_error": "These weren't themselves checked against measurements. In 356 oxide cells both constants were a median 2% above those of a method in VASP, whose static constant erred by about 25% against measured oxides. That one was 1.6 to 1.8 times too high for five of nine films with much La or Zr, and only 0.4 to 0.6 of the four highest measured constants, those of Nb₂O₅, SrTa₂O₆, LaLuO₃ and a bismuth borate.", "electronic_dielectric_constant": 5.06, "static_dielectric_constant": 22.9, "mean_born_charges_e": {"Hf": 4.72, "La": 4.34, "N": -3.19, "O": -2.66}}, "run_times": ["r²SCAN+rVV10 relaxation, perturbation theory with a field and Allen–Feldman sums in our DFT code (98 atoms): 951 s on 16 vCPUs (AMD EPYC)."]}